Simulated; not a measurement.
{"formula": "(C4H4N2)(C2I2F4)", "space_group": "P-1", "property": "refractive index and optical absorption", "method": {"name": "r²SCAN+rVV10 by independent particles, moved to HSE06's gap, without excitons, local fields, phonons or spin–orbit coupling", "program": "dft", "known_error": "In our tests on three crystals of molecules or rare-gas atoms the refractive index was 6 to 9% too high, partly because their relaxed cells are denser than the measured ones."}, "notes": ["Local fields, which are strong in a molecule or a molecular ion, would lower the index most along its bonds, and can halve the birefringence. If p, d or f levels of I form a band edge, spin–orbit coupling mixes them, which can brighten a weak or forbidden transition, though not one that parity forbids, and can shrink the spread between polarisations.", "The onsets rest on HSE06's gap, which is too narrow in such crystals, and leave out excitons, which lower a real edge and so take back much of that error, or reverse it. In our two tests, that gap lay 0.3 and 0.4 eV above the measured edge of absorption.", "Coordinates of k are in the reciprocal axes of the conventional cell.", "The remaining notes are on the crystal's structure and ground state.", "In a crystal of molecules, the gap in r²SCAN+rVV10 was typically 35 to 45% narrower than by G₀W₀ in our tests."], "caution": "Some of these results are doubtful; see the notes after them.", "structure": {"cell": {"a": 6.19, "b": 6.251, "c": 7.39, "alpha": 106.9, "beta": 109.63, "gamma": 93.26}, "sites": [["C", "2i", 0.0092, 0.3819, 0.0105], ["C", "2i", 0.3628, 0.0764, 0.601], ["C", "2i", 0.4315, 0.1963, 0.4924], ["H", "2i", 0.2508, 0.1399, 0.6829], ["H", "2i", 0.3723, 0.355, 0.4863], ["N", "2i", 0.431, 0.8797, 0.6084], ["I", "2i", 0.2016, 0.7057, 0.8282], ["F", "2i", 0.0598, 0.7732, 0.1774], ["F", "2i", 0.2339, 0.3751, 0.1101]], "relaxed_in": "r²SCAN+rVV10", "starting_structure": "a measured one from the Crystallography Open Database"}, "values": {"refractive_index_at_long_wavelengths": 1.78, "electronic_permittivity": 3.17, "refractive_index_at_589_nm": 1.82, "refractive_index_at_589_nm_by_polarisation": {"at 58° from c": 1.59, "at 27° from b": 1.76, "at 32° from c": 2.09}, "birefringence_at_long_wavelengths": 0.445, "birefringence_at_589_nm": 0.501, "abbe_number": 24, "onset_of_direct_absorption_at_1_per_μm_eV": 4.58, "onset_above_band_gap_eV": 0.12, "onset_of_direct_absorption_at_10_per_μm_eV": 4.99, "direct_absorption_at_589_nm_per_μm": 0, "efficiency_of_an_ideal_solar_cell_0.5_μm_thick_by_direct_absorption_percent": 0.0}, "ground_state": {"method": "r²SCAN+rVV10", "program": "dft", "energy_above_hull_meV_per_atom": 342, "magnetic_order": "none"}, "notes_on_the_results": {"notes": ["Every transition is moved up by 1.11 eV, which makes the least direct gap 4.58 eV, as in HSE06. The band gap in HSE06 is 4.46 eV, and without phonons nothing is absorbed between the two.", "The transition across r²SCAN+rVV10's least direct gap, at a point near k = (0.45, −0.33, 0.2), is weak: its Kane energy 2|p|²/m is 0.17 eV, as a mean over polarisations. The first transition at that point whose mean Kane energy is 1 eV or more lies 0.54 eV higher.", "Some polarisation reaches 1 per μm at 4.58 eV, and at 4.73 eV all of them do, a spread of 0.15 eV. The first polarisation lies at 22° from a and the last at 34° from c, 81° apart.", "Up to 12 eV, the mean ε₂, smoothed by 0.1 eV, has 6 peaks, of which the lowest in energy and the most prominent are 5.8 at 5.2 eV, 3.8 at 6.3 eV, 2.7 at 7.4 eV and 3.3 at 8.4 eV.", "Spin–orbit coupling, which is left out, narrows the least direct gap by 0.18 eV, and may move the onsets by as much.", "The remaining notes are on the crystal's structure and ground state.", "Its volume ends 7% smaller than in the measured structure from which it began. The calculation leaves out thermal and zero-point expansion."]}, "run_times": {"this_property": ["HSE06 single point with band energies (18 atoms, 3×3×3 k-mesh, bands at 13 k-points): 17 s on 16 vCPUs (AMD EPYC).", "r²SCAN+rVV10 single point with independent-particle optics (18 atoms, 80 k-points, 105 bands, k·p interpolation between the k-points): 24 s on 16 vCPUs (AMD EPYC).", "r²SCAN+rVV10 single point with independent-particle optics (18 atoms, 80 k-points, 1 k-point for the optics, 29 empty bands): 16 s on 16 vCPUs (AMD EPYC).", "Together these used 15 vCPU-minutes."]}}